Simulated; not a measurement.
{"formula": "CdGeAs2", "space_group": "I-42d", "property": "the band gap in LAK, TASK, mTASK or HLE17, semilocal stand-ins for a hybrid", "method": {"name": "a meta-GGA made for gaps, starting from the crystal as relaxed in r²SCAN+rVV10", "program": "VASP 6.6.1", "settings": {"functional": "LAK"}, "run_in": "LAK", "in_general": "Each meta-GGA is self-consistent on the ground state's structure and magnetic order, without spin–orbit coupling. In our tests against measured gaps, mean errors for s–p semiconductors and wide-gap insulators were: TASK +0.1 and −0.5 eV, mTASK +0.4 and +0.5, LAK −0.2 and −2.4, HLE17 −0.3 and −1.7, and r²SCAN −0.6 and −2.5. All were low for oxides with empty d shells, and TASK averaged −0.7 in oxides and fluorides. VASP gives the levels, and our own scripts find the band edges. Any check in GPAW calls Libxc through a wrapper of our own for LAK and HLE17, and makes some of its PAW files afresh."}, "structure": {"cell": {"a": 5.956, "c": 11.243}, "sites": [["Cd", "4a", 0, 0, 0], ["Ge", "4b", 0, 0, 0.5], ["As", "8d", 0.2784, 0.25, 0.125]], "relaxed_in": "r²SCAN+rVV10", "starting_structure": "a calculated one from the Materials Project"}, "values": {"band_gap_in_LAK_in_eV": 0.54, "excess_of_the_least_direct_gap_over_the_band_gap_in_LAK_in_eV": 0}, "notes_on_the_results": {"notes": ["Band gap in LAK, by VASP, on the structure that r²SCAN+rVV10 gave: 0.54 eV, direct, at Γ.", "Band gap in r²SCAN+rVV10 itself, by our DFT code in the ground state: 0.16 eV, direct, at Γ."]}, "run_times": {"this_calculation": ["VASP, LAK ground state and band-edge search (8 atoms, 5×5×5 k-mesh): 2.7 min on 16 vCPUs (Intel Xeon)."]}}